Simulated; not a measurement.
{"molecule": "AlMe3(C2H4)", "what": "The cross section and rate for the ionisation of (ethylene)trimethylaluminium by electrons, with its polarisability, in the gas", "formula": "C5H13Al", "ligands": {"Me": "methyl", "C2H4": "ethylene"}, "about": "Each species is calculated as one molecule in vacuum, in its lowest form found. Molecules are chosen to fill series, and some have never been made.", "series": ["The ions of MMe3(C2H4), in the gas", "The ions of Al(C2H4)X3, in the gas", "The ions of AlMe3L (L neutral), in the gas"], "method": {"structure": "The lowest form found of the neutral, a singlet, from starts that the learned potential OrbMol-v2 proposed. It was relaxed in ωB97X-D3(BJ), in PySCF.", "cross_section": "The binary-encounter-Bethe (BEB) model of Kim and Rudd (Phys. Rev. A 50, 3954), a formula with no fitted constant, on the binding and kinetic energies of Hartree–Fock orbitals from PySCF 2.15.1. Those are in def2-TZVP. The level with the largest share (98%) of the orbital that ωB97X-D3(BJ)'s ion lacks is moved to ωB97M-V's vertical ionisation energy, as is any that lies above that, and the others keep Hartree–Fock's energies, which are often too deep. The rates depend strongly on those levels, so they're rougher than the peak. It's the total over all the ions that a collision gives, but leaves out excitation followed by autoionisation. Orbitals of like energies are listed together. Atoms beyond Ne have that basis uncontracted, and SBKJC core potentials, after Huo and Kim (Chem. Phys. Lett. 319, 576). Ionisation from those cores is left out.", "on_G₀W₀'s_levels": "The same sum, on ωB97X-D3(BJ)'s orbitals in that basis, with their binding energies from PySCF's G₀W₀ (density-fitted, by analytic continuation), and with no level moved. Each estimates a band of the photoelectron spectrum, without spin–orbit coupling, though beyond about 20 eV a real band often breaks up into satellites. Levels that DFT puts deeper than 40 eV only keep DFT's energies, and are marked so. A level's make-up is Löwdin's, in the free atoms' orbitals.", "dipole_and_polarisability": "ωB97M-V without its VV10 term, in PySCF, with all electrons in x2c-TZVPPall and diffuse functions. The polarisability is the electronic part alone, from the dipole in small static fields."}, "checks_against_measurements": ["On 13 measured peak cross sections of main-group molecules (etchants, CO2 and halides of Si, Ga, Ge and Sn), BEB on Hartree–Fock's levels is off by a mean of 1.54 Å² (20.6%), and it misses the limits that were set beforehand (20% in values, 50% in their differences, and 85% of those with the right sign). Its mean signed error is -9.8%, and its largest is 3.71 Å². Its differences between related molecules are 38% off, and 10 of the 11 that are clearly not zero have the right sign. On those 13, BEB on G₀W₀'s levels is off by 22.7%, and misses the limits too. On 7 more (alcohols, oxides of nitrogen and C2H2), which are too few to judge, the two are off by 12.5% and 20.6%, or 16.1% and 19.5% with a rough value for SiMe4.", "The rates, and the cross sections away from the peak, aren't checked.", "On 240 measured photoelectron bands up to 20 eV, of 50 small closed-shell molecules with no metal (matched in order), G₀W₀ is off by a mean of 0.24 eV (1.6%) and at most 1.0 eV, which passes the limit of 3% that was set beforehand. On 58 measured first bands of closed shells, many with heavy atoms, G₀W₀ is off by a mean of 0.15 eV (1.3%) and at most 0.5 eV, which passes the limit of 3% that was set beforehand. Radicals' aren't checked.", "On 16 measured polarisabilities (of hydrides, halides, three metallocenes and OsO4), ωB97M-V is off by a mean of 0.31 Å³ (3.6%), which passes the limit of 6% that was set beforehand, as do its trends. It had no case like this one, so this counts as unchecked."], "vertical_ionisation_energy_eV": {"ωB97M-V": 9.33, "PBE0-D3(BJ)": 9.03, "r²SCAN-D4": 8.86, "B2GP-PLYP-D3(BJ)": 9.3, "CCSD(T)": 9.47}, "Hartree–Fock_orbitals_[binding_eV,kinetic_eV,electrons]": [[10.3, 27.5, 4, "moved to the ionisation energy"], [11.1, 27.3, 2], [13.9, 25.2, 6], [14.0, 20.4, 2], [14.3, 24.1, 6], [14.8, 27.2, 2], [17.0, 34.4, 2], [18.5, 25.2, 2], [22.5, 33.9, 2], [24.4, 31.7, 6], [29.3, 40.0, 2], [305.1, 435.9, 10]], "BEB_cross_section_Å²": {"10 eV": 0.226, "12 eV": 1.02, "15 eV": 2.72, "20 eV": 6.91, "30 eV": 12.6, "50 eV": 17.0, "70 eV": 17.7, "100 eV": 17.0, "200 eV": 13.1, "500 eV": 7.52, "1000 eV": 4.52}, "its_peak": {"eV": 69, "Å²": 17.7}, "BEB_rate_coefficient_for_Maxwellian_electrons_m³_per_s": {"kT = 2 eV": {"value": 5.3e-16, "with_the_methods'_highest_and_lowest_ionisation_energies": [4.9e-16, 6.7e-16]}, "kT = 3 eV": {"value": 4e-15, "with_the_methods'_highest_and_lowest_ionisation_energies": [3.8e-15, 4.7e-15]}, "kT = 5 eV": {"value": 2.5e-14, "with_the_methods'_highest_and_lowest_ionisation_energies": [2.5e-14, 2.7e-14]}, "kT = 10 eV": {"value": 1.3e-13, "with_the_methods'_highest_and_lowest_ionisation_energies": [1.3e-13, 1.3e-13]}}, "on_G₀W₀'s_levels": {"G₀W₀_levels_[binding_eV,kinetic_eV,electrons,make-up]": [[9.6, 28.1, 4, "77% C 2p"], [10.9, 28.5, 2, "86% C 2p"], [13.2, 26.1, 6, "58% C 2p, 40% H 1s"], [13.3, 21.9, 2, "64% C 2p, 22% H 1s"], [13.5, 25.2, 4, "58% C 2p, 38% H 1s"], [13.6, 21.9, 2, "70% C 2p"], [14.0, 26.8, 2, "53% C 2p, 45% H 1s"], [15.7, 34.8, 2, "70% C 2p, 25% H 1s"], [17.1, 25.6, 2, "67% C 2p, 28% H 1s"], [20.4, 34.9, 2, "36% H 1s, 35% C 2s"], [21.4, 32.4, 6, "51% C 2s, 39% H 1s"], [25.5, 40.6, 2, "64% C 2s, 21% H 1s"], [279.2, 435.5, 10, "99% C 1s", "DFT's"]], "BEB_cross_section_Å²": {"10 eV": 0.107, "12 eV": 0.866, "15 eV": 3.01, "20 eV": 7.54, "30 eV": 13.8, "50 eV": 18.4, "70 eV": 19.0, "100 eV": 18.2, "200 eV": 14.0, "500 eV": 7.98, "1000 eV": 4.78}, "its_peak": {"eV": 68, "Å²": 19.1}, "BEB_rate_coefficient_for_Maxwellian_electrons_m³_per_s": {"kT = 2 eV": 5e-16, "kT = 3 eV": 4.1e-15, "kT = 5 eV": 2.7e-14, "kT = 10 eV": 1.4e-13}, "agreement": "Its first level, at 9.64 eV, is 3% above ωB97M-V's vertical ionisation energy. Its peak is 7% above that on Hartree–Fock's levels, and its rate at kT = 3 eV is 2% above theirs."}, "in_ωB97M-V": {"dipole_moment_D": 2.26, "mean_polarisability_Å³": 13.9}, "atoms_in_ωB97X-D3(BJ)_Å": "Al 0.000 0.000 0.000; C -1.010 1.251 1.133; H -0.685 1.240 2.188; H -0.862 2.286 0.775; H -2.099 1.070 1.116; C -0.742 -0.504 -1.751; H -0.290 -1.425 -2.158; H -1.836 -0.640 -1.743; H -0.530 0.297 -2.483; C 1.951 -0.117 0.232; H 2.430 0.732 -0.290; H 2.382 -1.034 -0.204; H 2.273 -0.059 1.286; C -0.105 -2.041 1.668; C -1.194 -2.177 0.899; H -0.100 -1.376 2.538; H 0.814 -2.598 1.464; H -1.207 -2.850 0.037; H -2.117 -1.629 1.114", "run_times": ["ωB97X-D3(BJ) relaxations of a neutral species, with its vibrations, and its single points in four functionals and with spin–orbit coupling, and its ions at that structure, its Hartree–Fock orbitals and its dipole in small fields, in PySCF (19 atoms): 464 s on 8 vCPUs (AMD EPYC).", "ωB97X-D3(BJ) single points of a neutral and its cation, with the neutral's Hartree–Fock orbitals and G0W0 levels, in PySCF (19 atoms): 105 s on 4 vCPUs (Intel Xeon)."]}